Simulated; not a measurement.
{"formula": "CuNi2Ge4O12", "space_group": "P-1", "property": "orbital make-up of the electronic states", "method": {"name": "r²SCAN+U (U = 3 eV on Cu and 2.4 eV on Ni), with Löwdin's projections of the states", "program": "our DFT code", "known_error": "In our tests on eleven compounds of Cr to Ni, VASP's U, which acts on other orbitals than our DFT code's, gave the d states 1 to 9 points more of the valence edge, in one made the lowest empty state another band's, and moved the d states' centre up by up to 0.4 eV and the anion's p down by up to 0.6 in the five where those were compared, while another choice of orbitals often changes a share by 10 to 60% of itself."}, "notes": ["Our DFT code projects the states on free atoms' orbitals, made orthogonal by Löwdin's method, and our own script averages over energy, so counts and shares are approximate.", "A shell's centre is the mean energy of the middle 80% of its filled states, over all its element's atoms, and its marks are the means around their 10% and 90% points. Its count includes its share of the bonds, so a formally empty shell has one too.", "What a shell has below the lowest energy that is counted, as in the 2s bands of N, O and F, is left out, so its count can be short.", "Energies are from the valence-band top, and states are counted down to −12 eV, or −17 for Ge 4s. A shell may have gaps between its marks, so its centre is a mean and needn't be a level. Weight in a distant band can pull a mark far out, and the centre too.", "The U lowers the filled states of the shell that it acts on and raises the empty ones, so these figures depend on its size.", "The shares of the highest filled and the lowest empty state are means over any states that are degenerate with them. Those within 0.3 eV can differ, since a flatter band nearby can outweigh that state.", "The rest of the states lies in shells that aren't named, such as most elements' outer s, or in no orbital, as between the atoms. Most metals' empty p shells aren't projected on, so their neighbours' counts and shares take in part of that weight.", "The remaining notes are on the crystal's structure and ground state.", "In our tests on ten oxides and oxychlorides of divalent Cu, the gap in r²SCAN with a U missed measured ones by 0.4 eV on average, and was from 1.0 too narrow to 0.4 too wide.", "r²SCAN+U can choose the wrong magnetic order, or give one to a crystal that really has none.", "Where Cu is beyond divalent, the gap and the moments can be false: r²SCAN with a U gave both to LaCuO₃, whose films are paramagnetic metals (Wang et al., arXiv:2504.07369, 2025)."], "caution": "The crystal's structure or ground state is in some doubt; see the notes after the results.", "structure": {"cell": {"a": 4.616, "b": 7.15, "c": 7.04, "alpha": 109.66, "beta": 99.87, "gamma": 91.91}, "sites": [["Cu", "1a", 0, 0, 0], ["Ni", "2i", 0.0333, 0.4255, 0.1753], ["Ge", "2i", 0.398, 0.7634, 0.6201], ["Ge", "2i", 0.4612, 0.2333, 0.8216], ["O", "2i", 0.1917, 0.5482, 0.6185], ["O", "2i", 0.2118, 0.3977, 0.9326], ["O", "2i", 0.245, 0.215, 0.2388], ["O", "2i", 0.2594, -0.0011, 0.6771], ["O", "2i", 0.2729, 0.8063, 0.9921], ["O", "2i", 0.3604, 0.6823, 0.3442]], "relaxed_in": "r²SCAN+U (U = 3 eV on Cu and 2.4 eV on Ni)", "starting_structure": "a calculated one from the Open Quantum Materials Database"}, "values": {"filled_shells": {"Cu 3d": {"electrons_per_atom": 9.2, "centre_eV": -3.44, "lower_mark_eV": -5.6, "upper_mark_eV": -1.5}, "Ni 3d": {"electrons_per_atom": 8.1, "centre_eV": -2.82, "lower_mark_eV": -5.4, "upper_mark_eV": -0.8}, "Ge 4s": {"electrons_per_atom": 0.5, "centre_eV": -8.06, "lower_mark_eV": -9.3, "upper_mark_eV": -4.6}, "Ge 4p": {"electrons_per_atom": 0.9, "centre_eV": -4.9, "lower_mark_eV": -6.9, "upper_mark_eV": -2.2}, "O 2p": {"electrons_per_atom": 5.0, "centre_eV": -3.23, "lower_mark_eV": -6.6, "upper_mark_eV": -0.9}}, "shares_within_0.3_eV_of_the_valence_band_top_percent": {"O 2p": 65, "Ni 3d": 25, "Cu 3d": 4, "Ge 4p": 1, "the rest": 4}, "shares_within_0.3_eV_of_the_conduction_band_bottom_percent": {"O 2p": 62, "Ni 3d": 32, "Ge 4p": 2, "Cu 3d": 1, "the rest": 3}, "shares_of_the_highest_filled_state_percent": {"O 2p": 64, "Ni 3d": 25, "Cu 3d": 6, "Ge 4p": 1, "the rest": 4}, "shares_of_the_lowest_empty_state_percent": {"O 2p": 62, "Ni 3d": 33, "Ge 4p": 2, "the rest": 3}}, "ground_state": {"method": "r²SCAN+U", "program": "our DFT code", "energy_above_hull_meV_per_atom": 155, "magnetic_order": "antiferromagnetic"}, "notes_on_the_results": {"notes": ["The remaining notes are on the crystal's structure and ground state.", "The electrons with a U may settle in several states, and this is the lowest that a search found in this cell."]}, "run_times": {"this_property": ["Our DFT code, r²SCAN+U single point with density of states (38 atoms, 100 k-points, 486-point k-mesh for the density of states, spin-polarised): 4.4 min on 16 vCPUs (AMD EPYC)."]}}